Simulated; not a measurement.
{"material": "amorphous Si₃N₄", "defect": "H in place of N", "method": "These results are calculated by density functional theory, in the hybrid HSE06 unless a key names another functional. The film is modelled by 6 periodic cells, with no surface, which were chosen from 32 for a low energy, a wide gap and few dangling bonds. First learned NEP potentials quenched them from the melt at about 20 K/ps and a chosen density, with springs against gas molecules, and the learned PET-MAD-S 1.6 annealed those. r²SCAN then aged each by keeping whichever of over 100 local disturbances lowered it, and r²SCAN+rVV10 relaxed it to zero stress. Plain r²SCAN then relaxed its atoms once more. Each site is a random N atom of a cell. The film only relaxes about the defect, and isn't melted or annealed with it, so an impurity that was there during growth may be bonded otherwise. Our plane-wave PAW DFT code relaxed each charge at fixed volume and spin, first in r²SCAN (500 eV) from distorted starts and from the neighbouring charges' structures, and then in HSE06 (450 eV) from the best of those, at Γ. Spin–orbit coupling and zero-point motion are left out. Charged cells have Kumagai and Oba's correction, and vertical levels that of Gake et al., both in our own code, with the film's dielectric constants from perturbation theory in r²SCAN, at Γ in one to three of its cells.", "known_error": "In our tests, mostly on vacancies, H and main-group guests in oxides and nitrides, a site's thermodynamic level in HSE06 moved by 0.05 eV in VASP at the same structures (root mean square), by 0.2 in a cell four times as large, and by 0.2 with 60% more starts, which moved a mean of six sites by 0.1. Most hardly moved, and a few by 1 eV or more. Those starts moved HSE06's vertical levels by 0.4 eV, and formation energies in both HSE06 and r²SCAN by 0.2, apart from two sites in Si₃N₄. Where we compared them, HSE06's gaps of such cells lay from about 1.5 eV under measured ones (SiO₂ and AlN) to about 1 over (Nb₂O₅), so whether a level near an edge is in a real film's gap isn't settled.", "check_against_measurements": "We found no measured level of an identified defect in an amorphous nitride. In HSE06, eleven vertical levels in amorphous oxides were 0.9 eV from measured absorption, photoemission and detrapping energies (root mean square), which misses our bar of 0.6, though an absorption also has the attraction that these leave out. The error in a change was 1.2 eV, against 2.1 for predicting none. HSE06's thermodynamic levels in two silicate glasses failed against redox potentials in melts: under 80% of pairs were in order, and changes were worse than predicting none. A melt compensates each charge and these cells don't, and the errors follow the defect's charge, by about 1 eV for each unit.", "warnings": ["Some of these results are doubtful; see the notes after them."], "definitions": "A level is the Fermi level at which two relaxed charges are equal in energy, whatever barrier lies between them. A vertical level keeps the atoms of its first charge, and has no attraction between electron and hole. Each method's edges are its own highest filled and lowest empty levels of the same cell with nothing added. They can be tail states, and they and the film's own traps can lie on the miscoordinated atoms that a fast quench leaves. U is the level at which a charge gains an electron less that at which it loses one. It is given only at sites where every carrier is on or beside the defect, so its mean needn't be the difference of the mean levels. A carrier counts as spread if under about half of it lies in a sphere of 15 atoms' volume. So small a cell can't hold a shallow, hydrogen-like state. A state with no unpaired electron is spin-restricted. Each method has its own state of each charge, which is the lowest that it found, except that one with a spread carrier has to be 0.7 eV lower to count, and one with a carrier trapped elsewhere 0.5 eV. Charges that weren't tried can be lower, as the film itself can trap further carriers. A bond is any contact within 0.45 Å of the covalent radii's sum that no third atom bridges at over 80°. Formation energies have the Fermi level at the method's own valence edge, and exchange atoms with H₂ molecules and N₂ molecules. They leave out what the glass itself gained, where undoing the defect shows a gain. An atom's spin or share is that in its Voronoi cell.", "charges_tried": ["+2", "+1", "0", "−1"], "site": "2 of 6", "place_angstrom": [7.17, 5.92, -0.07], "bonds_of_the_N_that_was_there_in_r2scan": "Si at 1.73, Si at 1.75, Si at 1.79 Å", "the_host_cells_atoms_by_number_of_bonds_in_r2scan": {"N": {"2": 1, "3": 60, "4": 3}, "Si": {"4": 46, "5": 2}}, "structure_before_relaxing_made_from_the_r2scan_host": {"lattice_angstrom": [[10.619, -0.158, -0.106], [-0.158, 10.69, -0.141], [-0.106, -0.141, 10.479]], "positions_angstrom": {"N1": [0.55, 4.46, 7.62], "N2": [4.6, 6.64, 1.6], "N3": [0.06, 0.04, 9.48], "N4": [8.17, 7.61, 5.54], "N5": [5.01, 1.41, 7.91], "N6": [9.99, 6.92, 7.73], "N7": [3.79, 0.19, 2.84], "N8": [1.54, 6.43, 2.78], "N9": [5.34, 2.45, 2.53], "N10": [9.63, 4.79, 9.61], "N11": [8.57, 9.39, 0.23], "N12": [2.85, 2.61, 3.83], "N13": [8.96, 4.4, 1.33], "N14": [6.06, 8.9, 1.23], "N15": [9.39, 5.34, 3.94], "N16": [0.97, 1.73, 7.36], "N17": [8.9, 1.53, 7.37], "N18": [7.3, 2.91, 9.3], "N19": [1.65, 4.62, 5.12], "N20": [2.07, 8.1, 8.61], "N21": [0.48, 9.07, 1.73], "N22": [0.34, 3.34, 2.8], "N23": [2.88, 5.61, 7.9], "N24": [4.03, 3.67, 6.18], "N25": [1.42, 6.94, 6.08], "N26": [4.28, 9.87, 5.14], "N27": [3.47, 9.45, 0.34], "N28": [5.15, 1.53, 4.97], "N29": [1.36, 10.52, 4.1], "N30": [-0.05, 8.21, 4.43], "N31": [8.09, 2.64, 3.16], "N32": [10.11, 2.69, 4.92], "N33": [9.4, 1.93, 0.3], "N34": [3.03, 3.09, 8.62], "N35": [6.72, 2.96, 6.47], "N36": [8.3, 8.12, 2.8], "N37": [1.63, 1.11, 1.49], "N38": [6.93, 7.29, 7.66], "N39": [3.98, 5.3, 3.74], "N40": [2.85, 8.22, 4.15], "N41": [4.43, 7.19, 9.51], "N42": [4.89, 9.41, 8.45], "N43": [5.58, 4.73, 8.1], "N44": [5.77, 7.71, 4.06], "N45": [2.2, 6.57, 0.4], "N46": [4.1, 1.62, 0.25], "N47": [9.72, 0.06, 5.54], "N48": [6.36, 5.55, 5.37], "N49": [7.35, 0.08, 9.34], "N50": [6.81, -0.2, 6.52], "N51": [6.74, 5.3, 2.7], "N52": [0.83, 9.57, 6.78], "N53": [9.88, 0.44, 2.74], "N54": [7.0, 0.95, 1.13], "N55": [2.98, 3.95, 1.55], "N56": [4.83, 7.48, 6.45], "N57": [9.87, 6.99, 0.83], "N58": [8.34, 4.55, 7.32], "N59": [5.41, 4.22, 0.36], "N60": [8.78, 9.35, 7.65], "N61": [2.68, 0.18, 8.81], "N62": [6.59, 10.54, 3.47], "N63": [0.72, 2.88, 10.04], "Si64": [0.19, 9.79, 5.16], "Si65": [4.62, 8.1, 0.63], "Si66": [0.58, 10.62, 2.52], "Si67": [3.36, 0.32, 1.18], "Si68": [1.91, 2.86, 2.38], "Si69": [5.16, 2.37, 6.41], "Si70": [6.01, 0.01, 8.06], "Si71": [3.22, 4.07, 4.69], "Si72": [8.54, 7.73, 7.23], "Si73": [5.89, 0.03, 5.09], "Si74": [6.84, 1.52, 2.72], "Si75": [4.31, 8.19, 5.04], "Si76": [7.69, 1.59, 10.31], "Si77": [8.51, -0.06, 6.72], "Si78": [5.98, 5.63, 1.19], "Si79": [5.6, 5.83, 3.87], "Si80": [3.21, 9.35, 9.07], "Si81": [0.13, 4.29, 4.31], "Si82": [1.45, 7.29, 4.33], "Si83": [6.7, 8.83, 2.92], "Si84": [3.69, 1.57, 9.02], "Si85": [9.71, 1.98, 3.33], "Si86": [8.93, 9.93, 9.21], "Si87": [9.95, 3.58, 0.15], "Si88": [8.23, 4.39, 2.87], "Si89": [1.65, 5.39, 6.66], "Si90": [4.47, 3.08, 1.15], "Si91": [3.94, 4.32, 7.79], "Si92": [1.3, 3.11, 8.44], "Si93": [10.22, 1.64, 6.21], "Si94": [6.99, 10.07, 0.37], "Si95": [4.25, 1.71, 3.57], "Si96": [9.39, 8.5, 1.46], "Si97": [3.05, 5.73, 2.02], "Si98": [9.09, 7.19, 4.14], "Si99": [6.51, 7.19, 5.89], "Si100": [0.37, 1.46, 0.15], "Si101": [1.14, 0.17, 8.07], "Si102": [8.85, 5.76, 0.32], "Si103": [7.93, 2.86, 7.65], "Si104": [2.77, 6.66, 9.3], "Si105": [0.94, 7.31, 1.36], "Si106": [5.31, 7.75, 8.09], "Si107": [6.71, 4.64, 6.7], "Si108": [2.96, 9.94, 4.0], "Si109": [6.38, 4.36, 9.57], "Si110": [0.9, 7.96, 7.35], "Si111": [9.78, 5.19, 8.0], "H112": [7.17, 5.92, -0.07]}}, "gap_in_hse06_ev": 4.48, "gap_in_r2scan_ev": 3.59, "levels": [{"charges": "+2/+1", "above_valence_edge_in_hse06_ev": 1.37, "below_conduction_edge_in_hse06_ev": 3.11, "above_valence_edge_in_r2scan_ev": 0.66, "notes_on_hse06": ["Here the spin changes on the atoms beside the H, and hardly on the H itself."]}, {"charges": "+1/0", "above_valence_edge_in_hse06_ev": 0.81, "below_conduction_edge_in_hse06_ev": 3.67, "above_valence_edge_in_r2scan_ev": 0.29, "notes_on_hse06": ["Here the spin changes on the atoms beside the H, and hardly on the H itself."]}, {"charges": "0/−1", "above_valence_edge_in_hse06_ev": 3.73, "below_conduction_edge_in_hse06_ev": 0.75, "above_valence_edge_in_r2scan_ev": 3.08, "notes_on_hse06": ["Here the spin changes on the atoms beside the H, and hardly on the H itself."]}, {"charges": "+2/0", "above_valence_edge_in_hse06_ev": 1.09, "below_conduction_edge_in_hse06_ev": 3.39, "above_valence_edge_in_r2scan_ev": 0.48}], "vertical_levels": [{"from_charge": "+2", "to_charge": "+1", "above_valence_edge_in_hse06_ev": 2.54, "below_conduction_edge_in_hse06_ev": 1.94}, {"from_charge": "+1", "to_charge": "+2", "above_valence_edge_in_hse06_ev": -0.26, "below_conduction_edge_in_hse06_ev": 4.74, "notes_on_hse06": ["Here it lies within the valence band."]}, {"from_charge": "+1", "to_charge": "0", "above_valence_edge_in_hse06_ev": 2.27, "below_conduction_edge_in_hse06_ev": 2.21}, {"from_charge": "0", "to_charge": "−1", "above_valence_edge_in_hse06_ev": 4.6, "below_conduction_edge_in_hse06_ev": -0.12, "notes_on_hse06": ["Here it lies within the conduction band."]}, {"from_charge": "−1", "to_charge": "0", "above_valence_edge_in_hse06_ev": 2.78, "below_conduction_edge_in_hse06_ev": 1.7}], "u_by_charge_in_hse06_ev": {"+1": -0.56, "0": 2.92}, "states_in_hse06": [{"charge": "+2", "unpaired_electrons": 0, "lowest_of_the_charges_tried_at_fermi_levels": "below 1.09 eV", "formation_energy_in_hse06_ev": 1.62, "formation_energy_in_r2scan_ev": 2.96, "correction_included_in_hse06_ev": 0.67, "bonds_of_the_added_H": "Si at 1.61 Å", "unpaired_electrons_tried_in_either_method": [0], "starts": {"HSE06": 1, "r²SCAN": 9}, "largest_force_ev_per_angstrom": 0.031, "relaxed_positions_of_atoms_that_moved_over_0.15_angstrom": {"Si102": [9.06, 5.78, 0.43], "Si109": [6.09, 3.84, 9.4], "H112": [7.15, 6.26, 0.33]}}, {"charge": "+1", "unpaired_electrons": 1, "carriers": "on or beside the defect", "formation_energy_in_hse06_ev": 3.0, "formation_energy_in_r2scan_ev": 3.62, "correction_included_in_hse06_ev": 0.15, "bonds_of_the_added_H": "Si at 1.51 Å", "atoms_with_most_spin": [{"atom": "Si109", "spin": 0.31, "from_the_added_atom_angstrom": 2.6, "bonds": "N at 1.68, N at 1.69, N at 1.69 Å"}, {"atom": "Si102", "spin": 0.19, "from_the_added_atom_angstrom": 2.2, "bonds": "N at 1.66, N at 1.67, N at 1.67 Å"}, {"atom": "H112", "spin": 0.13}], "other_minima": [{"uncorrected_energy_over_this_in_hse06_ev": 0.1, "unpaired_electrons": 1}], "unpaired_electrons_tried_in_either_method": [1], "starts": {"HSE06": 2, "r²SCAN": 17}, "largest_force_ev_per_angstrom": 0.033, "relaxed_positions_of_atoms_that_moved_over_0.15_angstrom": {"N13": [8.77, 4.39, 1.27], "N59": [5.55, 4.31, 0.41], "Si78": [5.9, 5.73, 1.32], "Si109": [6.42, 4.2, 9.52], "H112": [6.89, 6.52, 0.5]}}, {"charge": "0", "unpaired_electrons": 0, "carriers": "on or beside the defect", "lowest_of_the_charges_tried_at_fermi_levels": "above 1.09 eV and below 3.73 eV", "formation_energy_in_hse06_ev": 3.8, "formation_energy_in_r2scan_ev": 3.91, "bonds_of_the_added_H": "Si at 1.47 Å", "shortest_new_or_shortened_unbridged_contacts_between_the_films_cations": ["Si102–Si109 at 2.53 Å"], "unpaired_electrons_tried_in_either_method": [0, 2], "starts": {"HSE06": 1, "r²SCAN": 25}, "largest_force_ev_per_angstrom": 0.012, "relaxed_positions_of_atoms_that_moved_over_0.15_angstrom": {"N2": [4.44, 6.71, 1.68], "N10": [9.78, 4.7, 9.64], "N13": [8.79, 4.36, 1.25], "N57": [9.74, 6.92, 0.76], "N59": [5.56, 4.35, 0.41], "Si78": [5.86, 5.76, 1.35], "Si102": [8.73, 5.64, 0.12], "Si109": [6.59, 4.39, 9.59], "H112": [6.72, 6.71, 0.64]}}, {"charge": "−1", "unpaired_electrons": 1, "carriers": "on or beside the defect", "lowest_of_the_charges_tried_at_fermi_levels": "above 3.73 eV", "formation_energy_in_hse06_ev": 7.53, "formation_energy_in_r2scan_ev": 7.0, "correction_included_in_hse06_ev": 0.27, "bonds_of_the_added_H": "Si at 1.47 Å", "shortest_new_or_shortened_unbridged_contacts_between_the_films_cations": ["Si102–Si109 at 2.61 Å"], "atoms_with_most_spin": [{"atom": "Si102", "spin": 0.37, "from_the_added_atom_angstrom": 2.2, "bonds": "N at 1.74, N at 1.78, N at 1.78, Si at 2.60 Å"}, {"atom": "Si109", "spin": 0.16, "from_the_added_atom_angstrom": 2.6, "bonds": "N at 1.76, N at 1.77, N at 1.78, Si at 2.60 Å"}, {"atom": "H112", "spin": 0.12}], "other_minima": [{"uncorrected_energy_over_this_in_hse06_ev": -0.35, "unpaired_electrons": 1, "carriers": "some trapped elsewhere in the film"}], "unpaired_electrons_tried_in_either_method": [1], "starts": {"HSE06": 2, "r²SCAN": 15}, "largest_force_ev_per_angstrom": 0.026, "relaxed_positions_of_atoms_that_moved_over_0.15_angstrom": {"N2": [4.48, 6.7, 1.69], "N13": [8.79, 4.45, 1.2], "Si78": [5.87, 5.73, 1.27], "Si102": [8.72, 5.83, 0.08], "Si109": [6.57, 4.4, 9.58], "H112": [6.74, 6.7, 0.58]}}], "notes_on_the_results": {"warnings": ["In Si₃N₄, in both HSE06 and r²SCAN, a longer search lowered a few sites of defects in place of N by 2 eV or more, as the network rebonded about them, so these formation energies are the least settled."]}}